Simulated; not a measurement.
{"formula": "Ra2UO2(PO4)2", "space_group": "C2/m", "property": "refractive index and optical absorption", "method": {"name": "r²SCAN by independent particles, moved to HSE06's gap, without excitons, local fields, phonons or spin–orbit coupling", "program": "dft", "known_error": "In our tests on 54 crystals with direct gaps over 1.2 eV, it missed the refractive index measured below the gap by 3% on average, while Abbe numbers were about a quarter too high, and absorption near the edge was often only half the measured."}, "notes": ["The onsets share the error of HSE06's gap.", "The remaining notes are on the crystal's structure and ground state.", "Nearly all the compounds of Ra from which the hull is built are copies of like elements' compounds, so a missing competing phase is likelier than usual.", "Where empty 5f levels set the gap, that in r²SCAN can be far narrower than a hybrid functional's, and we haven't tested it against measurement.", "With spin–orbit coupling a gap in r²SCAN is usually too narrow, so it needn't be nearer the real one than the gap without."], "caution": "Some of these results are doubtful; see the notes after them.", "values": {"refractive_index_at_long_wavelengths": 1.71, "electronic_permittivity": 2.94, "refractive_index_at_589_nm": 1.74, "refractive_index_at_589_nm_by_polarisation": {"along b": 1.71, "nearly perpendicular to the bc plane": 1.72, "at 8° from c": 1.78}, "birefringence_at_long_wavelengths": 0.072, "birefringence_at_589_nm": 0.067, "abbe_number": 45, "onset_of_direct_absorption_at_1_per_μm_eV": 4.39, "onset_above_band_gap_eV": 0.17, "onset_of_direct_absorption_at_10_per_μm_eV": 4.74, "direct_absorption_at_589_nm_per_μm": 0, "efficiency_of_an_ideal_solar_cell_0.5_μm_thick_by_direct_absorption_percent": 0.0}, "structure": {"cell": {"a": 12.889, "b": 5.486, "c": 7.206, "beta": 102.48}, "sites": [["Ra", "4i", 0.3373, 0, 0.2939], ["U", "2a", 0, 0, 0], ["P", "4i", 0.3557, 0, 0.7782], ["O", "4i", 0.0332, 0, 0.7707], ["O", "4i", 0.2486, 0, 0.6391], ["O", "4i", 0.4481, 0, 0.6795], ["O", "8j", 0.1373, 0.2744, 0.0856]], "relaxed_in": "r²SCAN", "starting_structure": "a guess, made by putting other elements into another crystal's structure, with its cell estimated from like compounds, by learned potentials and a fit to DFT's volumes"}, "ground_state": {"method": "r²SCAN", "program": "dft", "energy_above_hull_meV_per_atom": 0, "magnetic_order": "none"}, "notes_on_the_results": {"notes": ["Every transition is moved up by 1.73 eV, which makes the least direct gap 4.23 eV, as in HSE06. That is also its band gap, to within 0.02 eV.", "The transition across r²SCAN's least direct gap, at Γ, is forbidden or nearly so: its Kane energy 2|p|²/m is under 0.01 eV. No transition at that point up to 3.0 eV higher has a mean Kane energy of 1 eV.", "Some polarisation reaches 1 per μm at 4.34 eV, and at 4.63 eV all of them do, a spread of 0.28 eV. The first polarisation lies at 46° from c and the last at 27° from a, 83° apart. In between, the strongest absorption falls back to 1.3 per μm, at 4.46 eV.", "Up to 11 eV, the mean ε₂, smoothed by 0.1 eV, has peaks of 1.3 at 5.0 eV, 0.99 at 6.7 eV, 1.5 at 8.4 eV and 2.5 at 9.7 eV.", "With an empty 5f shell, the real absorption can begin far under HSE06's gap. UO₃'s begins about 1 eV under it (Wei et al., Chem. Sci. 16, 6744, 2025), and uranyl salts absorb from 2.5 eV (Skrodzki et al., Sci. Rep. 8, 11629, 2018), though our HSE06 gives UO₂F₂ a gap of 5.0 eV. If p, d or f levels of uranium form a band edge, spin–orbit coupling mixes them, which can brighten a weak or forbidden transition, though not one that parity forbids, and can shrink the spread between polarisations. r²SCAN misplaces the f levels of uranium, so the transitions from or to them are unreliable.", "Spin–orbit coupling, which is left out, narrows the least direct gap by 0.14 eV, and may move the onsets by as much.", "A uranyl group also absorbs light from about 2.5 eV (Skrodzki et al., 2018, Sci. Rep. 8, 11629), by an excitation within the group, which a band gap leaves out."]}, "run_times": {"this_property": ["HSE06 single point with band energies (15 atoms, 48 k-points, bands at 5 k-points): 6.9 min on 16 vCPUs (Intel Xeon).", "r²SCAN single point with independent-particle optics, 2 runs (15 atoms, 72 k-points): 44 s (1 k-point for the optics, 45 empty bands) and 19 min (73 empty bands, k·p interpolation between the k-points) on 4 vCPUs (Intel Xeon).", "Together these used 3.2 vCPU-hours."]}}